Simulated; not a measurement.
{"formula": "TaV4W", "space_group": "F-43m", "property": "surface energy and work function", "of": {"face": "(1 0 0)", "termination": "half a plane of Ta, with 2 V at 0.88 Å beneath it as cut"}, "method": {"name": "r²SCAN on a slab", "program": "dft", "known_error": "In our r²SCAN tests, work functions were 0.2 eV too low on average and up to 0.7 (37 faces of 16 crystals), and five elements' mean surface energies within 21% of measurement; compounds' are untested."}, "notes": ["The surface stress is rough: in our test on one face of a metal, it went from 0.8 to 1.9 N/m with the mesh and the thickness.", "The cut leaves half of one plane on each side, and a face that ends in a whole plane can have very different values.", "The cut breaks 24.3 Ta–V (2.91 Å), 16.2 V–V (2.49 Å), 16.2 V–W (2.91 Å) and 8.1 Ta–W (3.04 Å) bonds per nm², for the two new faces together.", "The slab is bare and stoichiometric. A learned potential (PET-OMat) chose its cut and starting positions, from which r²SCAN relaxed it. A reconstruction may have been missed, and no other thickness was tried.", "The values leave out spin–orbit coupling."], "structure": {"cell": {"a": 7.029}, "sites": [["Ta", "4a", 0, 0, 0], ["V", "16e", 0.625, 0.625, 0.625], ["W", "4c", 0.25, 0.25, 0.25]], "relaxed_in": "r²SCAN", "starting_structure": "a calculated one from the Open Quantum Materials Database", "slab": {"atoms": 48, "thickness_A": 14.1, "surface_cell": {"a": 7.03, "b": 7.03, "gamma": 90.0}}}, "values": {"surface_energy_J_per_m2": 3.34, "work_function_eV": 3.92, "tensile_surface_stress_averaged_over_directions_N_per_m": 3.7, "outer_atoms_move_out_from_slab_middle_A": {"Ta": -0.41}}, "ground_state": {"method": "r²SCAN", "program": "dft", "energy_above_hull_meV_per_atom": 0, "magnetic_order": "none"}, "notes_on_the_results": {"notes": ["Another cut of this face gives 3.35 J/m², as the mean of its two sides.", "Another cut of this face gives 3.44 J/m², as the mean of its two sides."]}, "run_times": {"this_property": ["The learned potential PET-OMat, first guess at the structure, which DFT may not use (6 atoms): 9 s on 4 vCPUs (Intel Xeon).", "The learned potential PET-OMat, screening and relaxations of candidate slabs, 3 runs (at most 112 atoms): from 39 s (1 face) to 1.7 min (7 faces) on 16 vCPUs, summing to 3.3 min.", "r²SCAN relaxation in a fixed cell, 7 runs (cell with vacuum): from 20 s (24 atoms, 64 k-points, 5 steps) to 3.2 min (30 atoms, 64 k-points, 8 steps) on 16 vCPUs, summing to 10 min.", "r²SCAN single point, 9 runs: from 24 s (24 atoms, 121 k-points, cell with vacuum) to 90 s (48 atoms, 66 k-points, cell with vacuum) on 16 vCPUs, summing to 7.7 min.", "r²SCAN single point, 3 runs (6 atoms): from 51 s (1,936 k-points) to 3.3 min (3,751 k-points) on 4 vCPUs, summing to 5.0 min.", "Together these used 6.1 vCPU-hours.", "These runs were for 7 cuts of its faces together."]}}